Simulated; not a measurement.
{"formula": "Si2(CN2)N2", "space_group": "Aea2", "property": "point defect", "of": {"defect": "W on C's site"}, "method": {"name": "r²SCAN supercell at one k-point, searched from several starting structures in PBEsol, corrected for its size, and set against HSE06's band edges", "program": "VASP 6.6.1, with our DFT code for the band edges and the permittivity, and pydefect 0.10.1 for the correction", "known_error": "Twenty-nine levels of Ti to Cu, nearly all in tetrahedral semiconductors, were 0.2 eV from measured ones on average, but both in gaps of over 3.5 eV were 0.8 too high; formation energies were 0.5 eV off for Schottky and Frenkel pairs, nearly all in halides, and a like calculation of neutral oxygen vacancies was 0.8 eV off; those tests had no 4d or 5d guest."}, "notes": ["Charges from +2 to −4 were calculated, in a supercell of 84 atoms whose images lie 10.9 Å apart. There, at one mean-value k-point, away from Γ, VASP relaxed 28 defect structures with PBEsol, and then, with r²SCAN, the best at each charge that the defect held. A relaxation stops, often at its first step in the second functional, once it is predicted to gain under 4 meV more in the first or 8 meV in the second, and that gain is counted. One that runs out of steps may have up to 50 meV left. The size correction (after Kumagai and Oba) uses a static permittivity of 4.9 to 8.8 by axis.", "Each charge's spin was chosen at a k-point that splits degenerate levels, and in PBEsol unless another came close there, so a higher one may be the true one. Only the nearest neighbours are listed, so longer bonds may be left out.", "Spin–orbit coupling is left out, though it is strong in the 5d shell of W, so any level or spin that involves that shell is less sure.", "The remaining notes are on the crystal's structure and ground state.", "The gap in r²SCAN is typically 20 to 30% too narrow, by our tests."], "caution": "Some of these results are doubtful; see the notes after them.", "values": {"stable_charges": null, "transition_levels": null, "formation_energy_with_fermi_level_at_valence_band_top_eV": null, "formation_energy_with_fermi_level_in_mid_gap_eV": null}, "structure": {"cell": {"a": 5.469, "b": 13.925, "c": 4.85}, "sites": [["Si", "8b", 0.0971, 0.2023, 0], ["C", "4a", 0, 0, 0.0489], ["N", "8b", 0.0286, 0.0856, 0.0551], ["N", "8b", 0.1257, 0.2281, 0.6543]], "relaxed_in": "r²SCAN", "starting_structure": "a calculated one from the Materials Project"}, "ground_state": {"method": "r²SCAN", "program": "our DFT code", "energy_above_hull_meV_per_atom": 85, "magnetic_order": "none"}, "notes_on_the_results": {"notes": ["The band edges are HSE06's, by our DFT code, 5.8 eV apart. Aligned by the mean electrostatic potential, HSE06's valence-band top lies 0.60 eV below r²SCAN's, and its conduction-band bottom 0.24 eV above r²SCAN's, whose gap is 4.93 eV with the supercell's settings. Unless it is said below, a deep level stays put while those edges move, so its depth changes by that edge's shift.", "The defect's levels aren't settled, since at a charge of 0 a run didn't finish or didn't settle.", "The study goes on without counting those runs of the defect, so none of the numbers below is settled. As the Fermi level rises through the gap, the defect's charge goes from +2 to +1, then 0, then −1, then −2, then −3, then −4. (+2/+1) lies 1.78 eV above the valence-band top and 3.99 eV below the conduction-band bottom. (+1/0) lies 2.52 eV above the valence-band top and 3.25 eV below the conduction-band bottom. (0/−1) lies 2.87 eV above the valence-band top and 2.90 eV below the conduction-band bottom. (−1/−2) lies 3.98 eV above the valence-band top and 1.79 eV below the conduction-band bottom. (−2/−3) lies 4.86 eV above the valence-band top and 0.91 eV below the conduction-band bottom. (−3/−4) lies 5.44 eV above the valence-band top and 0.33 eV below the conduction-band bottom.", "At a charge of +2, it has 2 N at 1.75 Å, where C had 2 N at 1.20 Å, and lies 1.2 Å off the site, and 2 N atoms have moved 0.7 to 0.9 Å towards the defect's site. At a charge of +1, with one unpaired electron and 87% of the atoms' spin on one W, it has 2 N at 1.75 Å, where C had 2 N at 1.20 Å, and lies 1.2 Å off the site. At a charge of 0, it has 3 N at 1.77 to 2.13 Å, where C had 2 N at 1.20 Å, and lies 1.4 Å off the site. At a charge of −1, with one unpaired electron and 86% of the atoms' spin on one W, it has 3 N at 1.79 to 2.13 Å and 1 C at 2.10 Å, where C had 2 N at 1.20 Å, and lies 1.2 Å off the site. At a charge of −2, it has 2 N at 1.78 Å and 1 C at 2.16 Å, where C had 2 N at 1.20 Å, and lies 1.3 Å off the site.", "Formation energy, not settled: 5.35 eV with the Fermi level in mid-gap (1.06 eV at the valence-band top and −0.56 eV at the conduction-band bottom), with chemical potentials, counted from the elements at 0 K, of −1.77 eV for W and 0.00 eV for C, in equilibrium with elemental C, solid Si₃N₄ from the Materials Project and solid WSi₂N₄ from our own calculations. By these energies the crystal can't form from N₂ at 1000 K and 1 bar (−1.03 eV for N), so, of the growths that its competing phases allow, the one that needs the least of that gas is taken, whether or not it is the best. Where the energy is below zero, the defect would form until it had moved the Fermi level. These energies put the crystal 82 meV per atom above its competing phases of other formulas, so it is taken as level with them, which narrows the chemical potentials' range or fixes them.", "At a charge of 0 the defect can capture an electron from the conduction-band bottom, which frees 2.90 eV. Its luminescence isn't settled, since its levels aren't, so these numbers are only for information. The atoms then move, by 5.0 amu^½ Å in mass-weighted distance, and give 1.04 eV to phonons, so the emission peaks at 1.86 eV. Of that relaxation, 0.27 eV is the correction for the cell's size, mostly for the ions' polarisation beyond it. The motion and its forces are only those within the cell. By the forces that set off that motion, the phonons' mean energy is 81 meV, and so the Huang–Rhys factor is 13. That makes the band 0.68 eV wide at half its height in the cold, and 0.71 eV at 300 K. The two states' parabolas cross 0.83 eV up, which is the classical barrier to capture without light. Any error in HSE06's gap passes into these energies.", "At a charge of 0 at least one starting structure didn't settle, or rearranged the whole cell, and is left out. Where W has a partly filled d or f shell, its levels are less sure, since r²SCAN misplaces such a shell.", "No functional gave this defect settled charges or levels, so there are none to compare.", "Across a series of dopants on C's site in this crystal, r²SCAN, HSE06 and DD-RSH-CAM only partly agree on the trend of the levels that all three give as values. Among 9 dopants, 21 pairs of those levels have the same charges and lie at least 5% of the gap apart in some functional, and all three put 16 of these pairs in the same order. That leaves out any level that one of them doesn't settle, on which they may agree less. On whether a dopant can turn positive, negative, both or neither anywhere in the gap, they agree for 4 of the 6 whose stable charges all three give."]}, "run_times": {"this_property": ["Our DFT code, r²SCAN single point (14 atoms, 75 k-points): 8 s on 4 vCPUs (AMD EPYC).", "Our DFT code, HSE06 single point with band energies (14 atoms, 36 k-points, bands at 5 k-points): 26 s on 16 vCPUs (AMD EPYC).", "Our DFT code, r²SCAN single point with band energies (14 atoms, 144 k-points, bands at 4 k-points): 12 s on 4 vCPUs (AMD EPYC).", "Our DFT code, r²SCAN DFPT Γ-point phonons, permittivity and Born charges with their ground state (14 atoms, 75 k-points, further k-points of its own for the field's response): 12 s on 16 vCPUs (AMD EPYC).", "pydefect, finite-size charge corrections, 31 runs: 2 to 3 s each on 4 vCPUs (AMD EPYC), summing to 73 s.", "Its runs, timed or not, include those on the perfect crystal, and any on an element, but not those behind its hull of competing phases."]}}